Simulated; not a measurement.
{"formula": "Y4PdZn3", "space_group": "P4/mmm", "property": "electric field gradients and quadrupole couplings", "method": {"name": "r²SCAN", "program": "our DFT code", "known_error": "In our tests on 74 crystals, 83 quadrupole couplings of various elements lay typically 10% from the measured ones, and within 25% four times in five, though small ones can be far off."}, "notes": ["The gradients are for atoms at rest. Vzz is the tensor's principal value of largest size. A coupling is the size of eQVzz/h, for the isotope's tabulated quadrupole moment Q (Stone, IAEA, INDC(NDS)-0833, 2021). A site's number counts its element's sites in the structure's order.", "The gradient at Pd is what is left of large parts that cancel. In our repeats of gradients over 0.3 × 10²¹ V/m² that passed our other checks, our DFT code's and VASP's sizes differed by over a quarter at 3 of 36 sites of Pd and 12 of 55 of Pt."], "caution": "Some of these results are doubtful; see the notes after them.", "structure": {"cell": {"a": 3.557, "c": 14.094}, "sites": [["Y", "2g", 0, 0, 0.1209], ["Y", "2g", 0, 0, 0.374], ["Pd", "1c", 0.5, 0.5, 0], ["Zn", "1d", 0.5, 0.5, 0.5], ["Zn", "2h", 0.5, 0.5, 0.2496]], "relaxed_in": "r²SCAN", "starting_structure": "a calculated one from the Alexandria database"}, "values": {"sites": {"Y1": {"Vzz_1e21_V_per_m2": null}, "Y2": {"Vzz_1e21_V_per_m2": 0.77, "asymmetry": 0.0}, "Pd": {"Vzz_1e21_V_per_m2": -1.71, "asymmetry": 0.0, "isotope": "105Pd", "quadrupole_coupling_size_MHz": 27.3, "highest_NQR_line_MHz": 8.2}, "Zn1": {"Vzz_1e21_V_per_m2": -0.08, "asymmetry": 0.0, "Vzz_axis": "along c", "isotope": "67Zn", "quadrupole_coupling_size_MHz": 0.241, "highest_NQR_line_MHz": 0.072}, "Zn2": {"Vzz_1e21_V_per_m2": 0.62, "asymmetry": 0.0, "Vzz_axis": "along c", "isotope": "67Zn", "quadrupole_coupling_size_MHz": 1.83, "highest_NQR_line_MHz": 0.549}}}, "ground_state": {"method": "r²SCAN", "program": "our DFT code", "energy_above_hull_meV_per_atom": 3, "magnetic_order": "none"}, "notes_on_the_results": {"notes": ["In 10²¹ V/m², Vzz comes out as −0.11 (asymmetry 0.00) at Y1. That isn't given as a value, since it changes much with the k-points.", "At Zn1, a coarser mesh of k-points changes the gradient by 40%.", "At Zn2, a coarser mesh of k-points changes the gradient by 10%.", "At Y2 and Pd, a coarser mesh of k-points may change the gradient by up to a quarter, or by 0.04 × 10²¹ V/m² where it is small."]}, "run_times": {"this_property": ["Our DFT code, r²SCAN single point with electric field gradients (8 atoms, 2,048 k-points): 13 s on 16 vCPUs (AMD EPYC).", "Our DFT code, r²SCAN single point with electric field gradients (8 atoms, 1,014 k-points): 24 s on 4 vCPUs (AMD EPYC).", "Together these used 5.1 vCPU-minutes."]}}